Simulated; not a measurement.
{"formula": "CdF2", "space_group": "Fm-3m", "property": "the elastic constants, and the bulk, shear and Young's moduli", "method": {"name": "small strains, starting from the crystal as relaxed in OFR2", "program": "VASP 6.6.1", "run_in": "OFR2", "as_run": ["VASP strained the relaxed crystal, in OFR2."], "in_general": "The cell is strained slightly along each independent direction, its atoms are relaxed, and the elastic constants are read from the stresses, in the ground state's own method and magnetic order. The moduli are Hill's means for a dense polycrystal at 0 K. They say how a perfect crystal gives at first, and nothing of when it yields or breaks. Our DFT code, VASP or ABINIT gives the forces and stresses, and our own scripts fit the constants to them. Outside our DFT code they also relax the atoms, and they correct VASP's stress for its cutoff."}, "notes": ["VASP strained the relaxed crystal, in OFR2."], "values": {"bulk_modulus_in_GPa": 112, "shear_modulus_in_GPa": 33, "Young's_modulus_in_GPa": 90}, "structure": {"cell": {"a": 5.368}, "sites": [["Cd", "4a", 0, 0, 0], ["F", "8c", 0.25, 0.25, 0.25]], "relaxed_in": "OFR2", "starting_structure": "a measured one from the Crystallography Open Database"}, "notes_on_the_results": {"notes": ["Elastic constants in GPa (atoms relaxed under strains of about 1%): C₁₁ = 186, C₁₂ = 74.8, C₄₄ = 22.6.", "A polycrystal, by Hill's mean: bulk modulus 112 GPa, shear modulus 32.8 GPa, Young's modulus 89.6 GPa, Poisson's ratio 0.37."]}, "run_times": {"this_calculation": ["The learned potential PET-OMat, finite-difference Hessian to precondition DFT's relaxation, 2 runs (3 atoms): 8 s each on 4 vCPUs (Intel Xeon).", "VASP, OFR2 relaxation in a fixed cell for the elastic constants, 2 runs (3 atoms, 8×8×8 k-mesh, 3 steps): 84 to 89 s each on 4 vCPUs (AMD EPYC).", "Together these used 13 vCPU-minutes."]}}